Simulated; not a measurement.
{"formula": "CaLa2Cu", "space_group": "P4mm", "property": "optical response and colour of a metal", "method": {"name": "r²SCAN", "program": "dft", "known_error": "In our tests on 21 metals, its reflectance near 633 nm missed the measured one by 4 percentage points in the median, but by 19 to 28 in copper, TiN and AuAl₂, and in an earlier test by 38 in VN."}, "notes": ["The spectrum is that of independent particles, without local fields or spin–orbit coupling. The free electrons' damping isn't calculated, but taken as 0.1 eV. The transitions between bands are smeared by 0.1 eV, and their lifetimes, which would smooth peaks and dips, are left out.", "A reflectance is a flat surface's at normal incidence, and the colour is that of its mirror reflection in daylight. They and ε are means over polarisations. The film is free-standing and has that mean ε, and the sunlight is AM1.5G. The sphere is far smaller than the wavelength, and a value for a range is a mean over photon energy.", "r²SCAN puts the filled d bands of Cu too high, so any transitions from them begin too low, in a true metal by some tenths of an eV. These are the figures of the magnetic order that is given, and can change much with that order. The plasma energy and colour can be far off if the moments are false. r²SCAN misplaces the f levels of La, so the transitions from or to them are unreliable.", "The lowest plasmon is taken as the first energy at which ε₁ rises through zero with an ε₂ under 2, or under 5 if that zero is sharp. The strongest peak of energy loss can lie far higher. Over 8 eV ε₁ often grazes zero, so the plasmon can be many eV wide, and another zero could have counted. Its energy hasn't been tested against measurement."], "caution": "The crystal's structure or ground state is in some doubt; see the notes after the results.", "structure": {"cell": {"a": 3.649, "c": 9.323}, "sites": [["Ca", "1a", 0, 0, 0], ["La", "1a", 0, 0, 0.376], ["La", "1b", 0.5, 0.5, 0.6617], ["Cu", "1b", 0.5, 0.5, 0.1936]], "relaxed_in": "r²SCAN", "starting_structure": "a calculated one from the Alexandria database"}, "values": {"unscreened_plasma_energy_of_free_electrons_eV": 3.59, "least_unscreened_plasma_energy_over_polarisations_eV": 3.03, "polarisation_of_plasmon_and_onset": "across c", "lowest_plasmon_eV": 10.05, "interband_onset_eV": null, "reflectance_percent": {"450 nm": 59, "550 nm": 67, "633 nm": 68, "650 nm": 68}, "permittivity_at_633_nm": {"ε1": -13, "ε2": 18}, "interband_ε2": {"0.5 eV": 76, "0.75 eV": 49, "1 eV": 40, "1.25 eV": 34, "1.5 eV": 25, "2 eV": 17, "3 eV": 7.4, "5 eV": 4.1}, "plasmonic_quality_−ε1/ε2_at_633_nm": 0.7, "colour_CIELAB": {"L*": 85, "a*": -1, "b*": 7, "C*": 7}, "sunlight_absorbed_by_an_opaque_piece_percent": 33, "daylight_through_a_10_nm_film_percent": 30, "width_of_hyperbolic_range_eV": 0.0, "absorption_of_a_small_sphere_in_water_um2_per_um3": {"400 to 700 nm": 24, "700 to 1350 nm": 4.7}, "mean_interband_ε2_from_800_to_2500_nm": 41}, "ground_state": {"method": "r²SCAN", "program": "dft", "energy_above_hull_meV_per_atom": 77, "magnetic_order": "ferromagnetic", "kind_of_order_is_decided_in_this_method": false}, "notes_on_the_results": {"notes": ["The free electrons' plasma energy is 3.59 eV (3.8 across c and 3.0 along c). The plasmon is given for light polarised across c, where the crystal conducts best. With the transitions between bands, the lowest plasmon lies at 10.05 eV, where that polarisation's ε₁ rises through zero and ε₂, with the free electrons' part, is 0.46.", "For light polarised across c, the ε₂ of the transitions between bands is already over 1 at 0.3 eV, the lowest energy that is looked at, so no onset is given. A clear window, in which it stays under 1 just above the plasmon, is looked for only where the plasmon lies under 5 eV.", "At 633 nm, depending on the polarisation, it reflects 67% across c and 70% along c, a contrast of 3 points.", "The absorption of a small sphere of it in water has no strong, clear peak between 0.5 and 5 eV, but rises to 124 μm² per μm³ by 5 eV. The sphere's plasmon needs ε₁ near −3.5 and a small ε₂.", "The remaining notes are on the crystal's structure and ground state.", "The magnetic order is undecided, since the lowest states are too close to rank with confidence. DFT often gives a metal weak moments that the real one lacks, so this one's may not be real."]}, "run_times": {"this_property": ["r²SCAN single point with independent-particle optics (4 atoms, 1,800 k-points, 900-point k-mesh for the optics, 90 bands, k·p interpolation between the k-points, spin-polarised): 6.2 min on 4 vCPUs (Intel Xeon)."]}}